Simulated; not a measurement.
{"formula": "K2SnF6·H2O", "space_group": "Fddd", "property": "orbital make-up of the electronic states", "method": {"name": "r²SCAN, with Löwdin's projections of the states", "program": "our DFT code", "known_error": "In our tests on 61 crystals, our DFT code and VASP agreed within 0.05 eV on a centre and 1 point on a share nine times in ten, but another choice of orbitals often changes a share by 10 to 60% of itself, and typically moves a centre by 0.1 eV, or by 0.3 for an early metal's d and 0.7 for a metal's p."}, "notes": ["Our DFT code projects the states on free atoms' orbitals, made orthogonal by Löwdin's method, and our own script averages over energy, so counts and shares are approximate.", "A shell's centre is the mean energy of the middle 80% of its filled states, over all its element's atoms, and its marks are the means around their 10% and 90% points. Its count includes its share of the bonds, so a formally empty shell has one too.", "What a shell has below the lowest energy that is counted, as in the 2s bands of N, O and F, is left out, so its count can be short.", "Energies are from the valence-band top, and states are counted down to −12 eV, or −17 for K 3p and Sn 5s. A shell may have gaps between its marks, so its centre is a mean and needn't be a level. Weight in a distant band can pull a mark far out, and the centre too.", "The shares of the highest filled and the lowest empty state are means over any states that are degenerate with them. Those within 0.3 eV can differ, since a flatter band nearby can outweigh that state.", "These states are calculated without spin–orbit coupling, which would split Sn 5p.", "The remaining notes are on the crystal's structure and ground state.", "A real form can lie above another if it is made at high pressure or temperature. DFT can also misrank two forms, as r²SCAN puts rutile above anatase, and hcp Co above bcc.", "The gap of a halide in r²SCAN is typically 25 to 35% too narrow, by our tests."], "caution": "Some of these results are doubtful; see the notes after them.", "values": {"filled_shells": {"K 3p": {"electrons_per_atom": 6.0, "centre_eV": -10.21, "lower_mark_eV": -10.5, "upper_mark_eV": -9.9}, "Sn 5s": {"electrons_per_atom": 0.5, "centre_eV": -6.1, "lower_mark_eV": -6.2, "upper_mark_eV": -6.0}, "Sn 5p": {"electrons_per_atom": 0.7, "centre_eV": -3.84, "lower_mark_eV": -4.0, "upper_mark_eV": -3.1}, "O 2p": {"electrons_per_atom": 5.0, "centre_eV": -2.15, "lower_mark_eV": -6.1, "upper_mark_eV": 0.0}, "H 1s": {"electrons_per_atom": 0.4, "centre_eV": -5.79, "lower_mark_eV": -6.2, "upper_mark_eV": -2.6}, "F 2p": {"electrons_per_atom": 5.7, "centre_eV": -2.29, "lower_mark_eV": -4.2, "upper_mark_eV": -1.5}}, "shares_within_0.3_eV_of_the_valence_band_top_percent": {"O 2p": 95, "F 2p": 3, "the rest": 2}, "shares_within_0.3_eV_of_the_conduction_band_bottom_percent": {"Sn 5s": 29, "F 2p": 17, "H 1s": 3, "O 2p": 1, "the rest": 50}, "shares_of_the_highest_filled_state_percent": {"O 2p": 96, "F 2p": 3, "the rest": 1}, "shares_of_the_lowest_empty_state_percent": {"Sn 5s": 26, "F 2p": 15, "H 1s": 3, "O 2p": 1, "the rest": 56}}, "structure": {"origin_choice": 2, "cell": {"a": 12.348, "b": 13.267, "c": 17.606}, "sites": [["K", "16e", 0.3425, 0.125, 0.125], ["K", "16g", 0.125, 0.125, 0.4989], ["Sn", "16f", 0.125, 0.4053, 0.125], ["O", "16g", 0.125, 0.125, 0.0273], ["H", "32h", 0.12, 0.0668, 0.0599], ["F", "32h", 0.0166, 0.296, 0.1267], ["F", "32h", 0.0158, 0.0125, 0.6368], ["F", "32h", 0.0983, 0.3358, 0.7357]], "relaxed_in": "r²SCAN", "starting_structure": "a calculated one from the Materials Project"}, "ground_state": {"method": "r²SCAN", "program": "our DFT code", "energy_above_hull_meV_per_atom": 42, "magnetic_order": "none"}, "notes_on_the_results": {"notes": ["The highest energy at which K 3p holds most of the states is −9.88 eV, and the next band begins 3.65 eV above that.", "The rest of the states lies in shells that aren't named, such as most elements' outer s, or in no orbital, as between the atoms. At the conduction-band bottom it is so large that the named shells are a poor description. Most metals' empty p shells aren't projected on, so their neighbours' counts and shares take in part of that weight.", "The remaining notes are on the crystal's structure and ground state.", "Another structure of this formula, one from the Materials Project in space group C2/c, lies 34 meV per atom below the crystal."]}, "run_times": {"this_property": ["Our DFT code, r²SCAN single point with density of states (48 atoms, 3×3×3 k-mesh, 7×7×7 k-mesh for the density of states): 76 s on 16 vCPUs (AMD EPYC)."]}}